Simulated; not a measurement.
{"formula": "BaPdS2", "space_group": "Cmcm", "property": "point defect", "of": {"defect": "interstitial Ba"}, "method": {"name": "HSE06 supercell at one k-point, with the atoms held where r²SCAN+rVV10 left them after a search in PBEsol, and corrected for its size", "program": "VASP 6.6.1, with our DFT code for the band gap and the permittivities, and pydefect 0.10.1 for the correction", "known_error": "This sort of defect wasn't checked systematically, but donors' levels deeper than 0.1 eV were 0.3 eV from measured ones on average, and anion vacancies' 0.5 eV."}, "notes": ["Charges from +2 to 0 were calculated, in a supercell of 48 atoms whose images lie 10.7 Å apart. There, at one mean-value k-point, away from Γ, VASP relaxed eight defect structures with PBEsol, and then, with r²SCAN+rVV10, the best at each charge that the defect held. A relaxation stops, often at its first step in the second functional, once it is predicted to gain under 4 meV more in the first or 8 meV in the second, and that gain is counted. One that runs out of steps may have up to 50 meV left. The size correction (after Kumagai and Oba) uses a static permittivity of 10 to 27 by axis, from our DFT code's perturbation theory with r²SCAN. That functional gives this crystal a direct gap of only 0.32 eV, so the permittivity is a rough one, from a coarse k-mesh that avoids the points of high symmetry.", "Only its likeliest places were calculated, so a lower one may have been missed. Only the nearest neighbours are listed, so longer bonds may be left out."], "caution": "Some of these results are doubtful; see the notes after them.", "structure": {"cell": {"a": 6.782, "b": 10.663, "c": 5.6}, "sites": [["Ba", "4c", 0, 0.3496, 0.25], ["Pd", "4a", 0, 0, 0], ["S", "8g", 0.2374, 0.0965, 0.25]], "relaxed_in": "r²SCAN+rVV10", "starting_structure": "a calculated one from the Materials Project"}, "values": {"host_band_gap_eV": 1.19, "stable_charges": null, "transition_levels": [{"charges": "+2/+1", "above_valence_band_eV": null, "below_conduction_band_eV": null}, {"charges": "+1/0", "above_valence_band_eV": null, "below_conduction_band_eV": null}]}, "ground_state": {"method": "r²SCAN+rVV10", "program": "our DFT code", "energy_above_hull_meV_per_atom": 15, "magnetic_order": "none"}, "notes_on_the_results": {"notes": ["VASP then ran HSE06 on three of the defect's structures and on the perfect cell, with the atoms held. Those are the states that were stable in r²SCAN or might become so, and the hybrid hasn't tested any other charge. The valence-band top is the perfect cell's highest level, moved by r²SCAN's step from its k-point to the true top, and the gap of 1.2 eV is HSE06's by our DFT code.", "As the Fermi level rises through the gap, the defect's charge seems to go from +2 to +1, then 0. (+2/+1) isn't settled: at a charge of +1, the study in r²SCAN, with self-interaction taken out, traps its electron, and the hybrid binds it less than that study does, and by under 0.6 eV if at all, on a structure from that study. (+1/0) isn't settled: at a charge of +1, the study in r²SCAN, with self-interaction taken out, traps its electron, and the hybrid binds it less than that study does, and by under 0.6 eV if at all, on a structure from that study. It isn't known whether the defect can turn negative.", "Counting from the valence-band top, the study from r²SCAN+rVV10's energies, in the same gap, has (+2/+1) at 0.76 eV; (+1/0) not settled. That study's energy at a charge of +1 isn't plain r²SCAN's, whose self-interaction tends to spread a carrier. The trapped electron's energy is taken from its orbital, as calculated in the same structure without that carrier. Not all of that study's levels are settled.", "At a charge of +2, it has 6 S at 2.91 to 3.29 Å and 2 Pd at 2.94 Å.", "With self-interaction taken out, the study in r²SCAN traps an electron 0.43 eV from the conduction-band bottom, at a charge of +1. Methods can differ by half an eV or more on such a carrier, even on one structure.", "These further numbers aren't settled. A state at a charge of +1 isn't counted, since a carrier is bound less than in r²SCAN with its self-interaction taken out. If it is counted, then by HSE06's own states, at +2 and +1, (+2/+1) lies 0.26 eV below the conduction-band bottom.", "The remaining notes are on the crystal's structure and ground state.", "In r²SCAN+rVV10, a gap as narrow as this crystal's is often half the real one, or less."]}, "run_times": {"this_property": ["Our DFT code, r²SCAN single point, 2 runs (8 atoms): 9 s (48 k-points) and 11 s (192 k-points) on 4 vCPUs (AMD EPYC).", "Our DFT code, r²SCAN single point with band energies, 3 runs (8 atoms): from 6 s (105 k-points, bands at 4 k-points) to 20 s (120 k-points, bands at 108 k-points) on 4 vCPUs (AMD EPYC), summing to 37 s.", "Our DFT code, HSE06 single point with band energies (8 atoms, 105 k-points, bands at 1 k-point): 78 s on 16 vCPUs (AMD EPYC).", "Our DFT code, r²SCAN DFPT permittivity and Born charges with their ground state (8 atoms, 48 k-points): 3.3 min on 4 vCPUs (AMD EPYC).", "Our DFT code, r²SCAN DFPT Γ-point phonons with their ground state (8 atoms, 48 k-points): 5.0 min on 16 vCPUs (AMD EPYC).", "pydefect, finite-size charge corrections, 13 runs: 2 to 3 s each on 4 vCPUs, summing to 29 s.", "Its runs, timed or not, include those on the perfect crystal, and the semilocal search for the defect's structures."]}}